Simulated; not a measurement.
{"material": "anatase TiO₂ with 2 Al for Ti and 1 O vacancy in 8 formula units, with its cations in a quasi-random order, stress-free", "wanted": "its permittivity, soft modes and gap, as a capacitor's dielectric", "series": ["anatase TiO₂ with n times 2 Al for Ti and 1 O vacancy, with its cations in a quasi-random order, stress-free: the share changes"], "method": "Plane-wave PAW DFT in VASP 6.6.1 (a patched build, r10), at 0 K and without spin, in a neutral periodic cell, Ti₆Al₂O₁₅. It has a cutoff of 600 eV, mostly the GW potentials, a correction for Pulay stress, and 8 k-points, moved a quarter of a step off Γ. Its cations' order is the one in that cell whose pair correlations are nearest to a random alloy's. The learned potential PET-MAD relaxed all 6 distinct arrangements of its vacancies. It then searched for distortions from 190 shaken starts, and PBEsol relaxed its lowest 4 minima and went on from the lowest. The arrangements had two searches, of which the second and longer favoured symmetric ones, and replaced the first only if PBEsol put it 3 meV per formula unit lower. Each functional relaxed the atoms and the lattice itself, and went on downhill wherever a vibration at Γ was unstable, alone or with a strain, whose stiffness was taken from the learned potential. So only distortions with this cell's period were tried. Force constants are by central differences: along all 66 directions in PBEsol, and along the soft and polar ones (10 in r²SCAN+rVV10 and 11 in the LDA) in the others, with PBEsol's between the rest. Optical permittivities and Born charges are by perturbation theory, which VASP doesn't have for meta-GGAs. So each permittivity that is labelled r²SCAN+rVV10 has that functional's structure and forces, but PBEsol's optical part and Born charges on that structure. For fields of 1 MV/cm, the atoms are relaxed at fixed strain under the field's forces on their zero-field Born charges, with the symmetry that the field leaves. Gaps are on a finer mesh through Γ. A hybrid's is for the r²SCAN+rVV10 structure, as PBEsol's gap there plus the hybrid's change from it on a coarse mesh. The dielectric-dependent hybrid is PBE0 with its share of exact exchange set to 1 over PBEsol's mean optical permittivity there.", "definitions": "Permittivities are relative and at fixed strain, for one domain with classical ions at 0 K, and have no part from moving walls, hopping defects or carriers. a, b and c are the conventional axes of the ideal anatase structure, as this cell deforms them. Where it shears them, values along a, b and c are along the three perpendicular directions that lie nearest to them. A mean is a third of the trace. A numerical range is for every force constant being 0.1 eV/Å² stiffer or softer, and a permittivity is given as over a value where a direction that carries a dipole is too flat to resolve. The permittivity between two fields is the change in electric displacement over the change in field, each applied to the relaxed cell. An axis's soft mode is the lowest transverse vibration that gives at least a tenth of the ions' permittivity along it, or else the one that gives most. Where several give about a tenth, a slight change in the forces can change which that is. A negative frequency is an imaginary one. A polar distortion is one that allows a polarisation which the ions on their ideal sites wouldn't, and may be only a dopant's off-centring. Shifts are from the nearest ideal sites, less the anions' mean shift. Their polarisation has no part from the electrons, and includes that of the atoms that move around a dopant or vacancy, which isn't ferroelectricity. Space groups hold within 0.012 Å, and coordinations are Hoppe's effective ones. A cell's framework is the bonds of the cations on Ti's sites, up to 1.3 times each one's mean length. The cell counts as its phase while it keeps most of the ideal framework's bonds, gains few others, and keeps roughly its shape, so it may be tilted, distorted, or rebuilt around a dopant.", "known_errors": ["Against measurements, where the first method is judged by marks that were set beforehand. In these checks alone, a cell with any polar distortion counts as having a 1/ε of 0, since none of the measured crystals is ferroelectric.", "1/ε of rutile, anatase, SnO₂ and GeO₂ at room temperature, in r²SCAN+rVV10, PBEsol and the LDA: 7 values are off by a mean 27%, 31% and 21%, or with signs −23%, −31% and −19% (mark 20%). That misses.", "1/ε of rutile, titanates and BaZrO₃ under 50 K, in r²SCAN+rVV10, PBEsol and the LDA: 6 values are off by a mean 32%, 49% and 31%, or with signs −27%, −49% and −2.7% (mark 20%). That misses.", "1/ε between undoped oxides or their axes, in r²SCAN+rVV10, PBEsol and the LDA: 20 changes are off by 23%, 24% and 26% of their mean size (mark 50%); the sign is right in 20, 20 and 20 of 20 (mark 80%). That passes. Scored again afterwards, with each polar cell's own permittivity: 20 changes are off by 24%, 26% and 26% of their mean size; the sign is right in 20, 19 and 20 of 20.", "1/ε with doping or alloying, in rutile, perovskites and MgO, where Al in rutile has only a sign, in r²SCAN+rVV10, PBEsol and the LDA: 7 changes are off by 132%, 122% and 136% of their mean size (mark 50%); the sign is right in 8, 5 and 7 of 10 (mark 80%). That misses. Scored again afterwards, with each polar cell's own permittivity: 7 changes are off by 62%, 72% and 63% of their mean size; the sign is right in 8, 6 and 7 of 10.", "SrTiO₃'s permittivity between ±1 MV/cm at room temperature, from a fit that is probably extrapolated, and which of two directions in rutile a field lowers more, in r²SCAN+rVV10, PBEsol and the LDA: 1 value is off by 39%, 54% and 17%, or with signs 39%, 54% and 17% (mark 30%); the sign is right in 1, 1 and 1 of 1 (mark 100%). That misses.", "Undoped oxides' soft modes at room temperature, in r²SCAN+rVV10, PBEsol and the LDA: 11 values are off by a mean 17%, 27% and 15%, or with signs −14%, −27% and −9% (mark 15%). That misses.", "Undoped oxides' lattice constants at room temperature, in r²SCAN+rVV10, PBEsol and the LDA: 12 values are off by a mean 0.2%, 0.3% and 1.2%, or with signs −0.2%, −0.3% and −1.2% (mark 0.5%). That passes.", "Undoped oxides' optical permittivity, which for the first method is PBEsol's on its structure, in r²SCAN+rVV10, PBEsol and the LDA: 7 values are off by a mean 15%, 16% and 15%, or with signs 15%, 16% and 15% (mark 10%). That misses.", "Undoped oxides' gaps, mostly optical ones, in HSE06, the dielectric-dependent hybrid, r²SCAN+rVV10, PBEsol and the LDA: 18 values are off by a mean 8%, 6%, 29%, 42% and 40%, or with signs −2.6%, 3.0%, −29%, −42% and −40% (mark 10%); 11 changes are off by 38%, 20%, 38%, 48% and 43% of their mean size (mark 50%); the sign is right in 10, 11, 10, 9 and 10 of 11 (mark 80%). That passes.", "A ferroelectric cell's permittivity is that of one frozen domain. So a dopant or strain that makes it more polar can lower it here, and yet raise it at room temperature, by bringing the Curie point nearer. No such permittivity has a check against measurements.", "A finer k-mesh moved a soft mode's force constant by up to 0.1 eV/Å² in rutile, anatase and SrTiO₃, which is about 3% of a permittivity of 100, and 30% of one of 1,000. Equivalent axes can differ by as much. Four cases were repeated whole on finer meshes, which moved their gaps by under 1%.", "In the first 63 repeats in Quantum ESPRESSO, with other potentials, PBEsol's 1/ε differed by a median 3%. Soft crystals differed more: KTaO₃'s permittivity was about 330 here and 2,500 there, and BaO's 109 and 75.", "A doped cell is one arrangement, and not an average over them. So the arrangement, and the cell's shape, can decide the sign of a change, and of a trend with the share.", "The learned potential slightly favours polar forms. Of the first 135 cells that were searched again from another seed, two ended lower, by 1 and 4 meV per formula unit. "], "doubts": ["Some of these results are doubtful; see the notes after them."], "static_permittivity_along_a_b_c": {"r²SCAN+rVV10": [15.7, 21.1, 18.2], "LDA": [16.3, 20.6]}, "optical_permittivity_along_a_b_c": {"LDA": [5.53, 5.6, 5.64]}, "soft_mode_along_a_b_c_per_cm": {"r²SCAN+rVV10": [368, 87, 87], "LDA": [371, 127, 92]}, "its_share_of_the_ions'_permittivity": {"r²SCAN+rVV10": [0.15, 0.15, 0.12], "LDA": [0.12, 0.12, 0.12]}, "gap_eV": {"r²SCAN+rVV10": 3.17, "LDA": 2.75, "HSE06": 4.42, "dielectric-dependent hybrid": 4.48}, "dielectric-dependent_hybrid's_share_of_exact_exchange": 0.18, "space_group": {"r²SCAN+rVV10": "P-1", "PBEsol": "P-1", "LDA": "P-1"}, "a_b_c_A": {"r²SCAN+rVV10": [3.404, 3.623, 10.293], "LDA": [3.392, 3.577, 10.213]}, "angles_deg": {"r²SCAN+rVV10": [102.6, 93.8, 89.0], "LDA": [103.0, 93.8, 89.0]}, "volume_per_formula_unit_A3": {"r²SCAN+rVV10": 30.9, "LDA": 30.11}, "mean_polar_shift_of_Ti_along_a_b_c_A": {"r²SCAN+rVV10": [0.0, 0.0, 0.0], "LDA": [0.0, 0.0, 0.0]}, "what_explains_them_in_r²SCAN+rVV10": {"by_element": {"Ti": {"mean_bond_A": 1.931, "shortest_bond_A": 1.778, "coordination": 5.4, "largest_shift_A": 0.5}, "Al": {"mean_bond_A": 1.819, "shortest_bond_A": 1.778, "coordination": 4.8, "largest_shift_A": 0.3}, "O": {"largest_shift_A": 1.28}}, "framework's_bonds": {"ideal": 45, "lost": 1, "new": 2}, "cations_on_the_sites_beside_each_anion_vacancy": ["Al Ti Ti"], "valence_edge": {"over_the_mean_potential_at_the_oxygen_cores_eV": 122.19, "elements'_shares": {"O": 0.95}}, "conduction_edge": {"over_the_mean_potential_at_the_oxygen_cores_eV": 125.36, "elements'_shares": {"Ti": 0.97}}}, "changes": {"from": "anatase TiO₂, stress-free", "1000 over the mean static permittivity": {"r²SCAN+rVV10": 33.5, "LDA": 31.9, "methods_agree_on_the_sign": "yes"}, "the permittivity between fields of ±1 MV/cm along the most polarisable axis": {"r²SCAN+rVV10": -36.2, "LDA": -32.6, "methods_agree_on_the_sign": "yes"}, "the gap, in eV": {"r²SCAN+rVV10": 0.62, "LDA": 0.64, "HSE06": 0.73, "dielectric-dependent hybrid": 0.98, "methods_agree_on_the_sign": "yes"}}, "notes_on_the_results": {"doubts": ["The anatase cell may be better seen as another phase, since in r²SCAN+rVV10 4 of its Ti's octahedra have twisted into trigonal prisms.", "The anatase cell is partly rebuilt, since its framework has 2 bonds that the ideal phase lacks.", "In the LDA a vibration is so flat that the space group, and the directions of any tilts or polarisation, aren't settled."]}, "run_times": ["a search with the learned potential PET-MAD (23 atoms): 87 s on 16 vCPUs (Intel Xeon).", "a search with the learned potential PET-MAD (23 atoms): 406 s on 32 vCPUs (AMD EPYC).", "PBEsol relaxation in VASP, 5 runs (23 atoms): 75 to 336 s each on 16 vCPUs (AMD EPYC).", "PBEsol forces on displaced atoms in VASP, 3 runs (23 atoms): 1,074 to 1,108 s each on 16 vCPUs (AMD EPYC).", "r²SCAN+rVV10 relaxation in VASP (23 atoms): 479 s on 16 vCPUs (AMD EPYC).", "PBEsol permittivity and Born charges by perturbation theory in VASP, 2 runs (23 atoms): 358 to 408 s each on 16 vCPUs (AMD EPYC).", "r²SCAN+rVV10 forces on displaced atoms in VASP, 2 runs (23 atoms): 720 to 794 s each on 16 vCPUs (AMD EPYC).", "r²SCAN+rVV10 relaxation under constant forces in VASP (23 atoms): 626 s on 16 vCPUs (AMD EPYC).", "r²SCAN+rVV10 levels on a fine mesh in VASP (23 atoms): 369 s on 16 vCPUs (AMD EPYC).", "PBEsol relaxation under constant forces in VASP (23 atoms): 115 s on 16 vCPUs (AMD EPYC).", "PBEsol levels on a fine mesh in VASP, 2 runs (23 atoms): 193 to 223 s each on 16 vCPUs (AMD EPYC).", "LDA relaxation in VASP (23 atoms): 294 s on 16 vCPUs (Intel Xeon).", "LDA forces on displaced atoms in VASP, 2 runs (23 atoms): 80 to 554 s each on 16 vCPUs (AMD EPYC).", "LDA permittivity and Born charges by perturbation theory in VASP (23 atoms): 243 s on 16 vCPUs (Intel Xeon).", "LDA relaxation under constant forces in VASP (23 atoms): 212 s on 16 vCPUs (AMD EPYC).", "LDA levels on a fine mesh in VASP (23 atoms): 177 s on 16 vCPUs (AMD EPYC).", "HSE06 single point in VASP (23 atoms): 629 s on 32 vCPUs (AMD EPYC).", "dielectric-dependent hybrid single point in VASP (23 atoms): 529 s on 32 vCPUs (AMD EPYC)."]}